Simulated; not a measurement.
{"formula": "MgTi2V", "space_group": "P4/mmm", "property": "orbital make-up of the electronic states", "method": {"name": "r²SCAN, with Löwdin's projections of the states", "program": "our DFT code", "known_error": "In our tests on 61 crystals, our DFT code and VASP agreed within 0.05 eV on a centre and 1 point on a share nine times in ten, but another choice of orbitals often changes a share by 10 to 60% of itself, and typically moves a centre by 0.1 eV, or by 0.3 for an early metal's d and 0.7 for a metal's p."}, "notes": ["Our DFT code projects the states on free atoms' orbitals, made orthogonal by Löwdin's method, and our own script averages over energy, so counts and shares are approximate.", "A shell's centre is the mean energy of the middle 80% of its filled states, over all its element's atoms, and its marks are the means around their 10% and 90% points. Its count includes its share of the bonds, so a formally empty shell has one too.", "Energies are from the Fermi level, and states are counted down to −17 eV. A shell may have gaps between its marks, so its centre is a mean and needn't be a level. Weight in a distant band can pull a mark far out, and the centre too.", "Densities of states are of both spins, and are converged to about 5%, except beside narrow peaks and in dips. Those at the Fermi level are averaged over about 0.1 eV, so beside a steep edge they take in its tail.", "The rest of the states lies in shells that aren't named, such as most elements' outer s, or in no orbital, as between the atoms. Most metals' empty p shells aren't projected on, so their neighbours' counts and shares take in part of that weight.", "The remaining notes are on the crystal's structure and ground state.", "r²SCAN can give a metal moments that are too large, or that the real one lacks, and can choose the wrong order."], "structure": {"cell": {"a": 3.16, "c": 7.132}, "sites": [["Mg", "1a", 0, 0, 0], ["Ti", "2h", 0.5, 0.5, 0.2893], ["V", "1b", 0, 0, 0.5]], "relaxed_in": "r²SCAN", "starting_structure": "a calculated one from the Alexandria database"}, "values": {"filled_shells": {"Ti 3d": {"electrons_per_atom": 3.0, "centre_eV": -1.38, "lower_mark_eV": -2.7, "upper_mark_eV": -0.4}, "V 3d": {"electrons_per_atom": 4.0, "centre_eV": -1.51, "lower_mark_eV": -2.6, "upper_mark_eV": -0.5}}, "states_at_the_fermi_level_per_eV_per_atom": 0.63, "mean_states_per_eV_per_atom_in_ranges_from_the_fermi_level": {"−1.5 to 0 eV": 1.1, "−0.3 to 0 eV": 0.56, "0 to 0.3 eV": 1.09, "0 to 1.5 eV": 1.24}, "shares_at_the_fermi_level_percent": {"Ti 3d": 57, "V 3d": 22, "the rest": 21}, "states_at_the_fermi_level_per_eV_per_atom_of_its_element": {"Ti 3d": 0.72, "V 3d": 0.56}}, "ground_state": {"method": "r²SCAN", "program": "our DFT code", "energy_above_hull_meV_per_atom": 79, "magnetic_order": "ferromagnetic"}, "notes_on_the_results": {"notes": ["Within 1.5 eV of the Fermi level the density of states, per eV and atom and averaged over about 0.1 eV, is highest (1.71) at +1.05 eV. Within 1.5 eV of the Fermi level it is lowest (0.55) at −0.15 eV."]}, "run_times": {"this_property": ["Our DFT code, r²SCAN single point with density of states (4 atoms, 605 k-points, 3,969-point k-mesh for the density of states, spin-polarised): 50 s on 4 vCPUs (Intel Xeon)."]}}